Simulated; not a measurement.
{"formula": "CaCo4P2", "space_group": "P4_2/mnm", "property": "magnetic ground state among collinear orders", "method": {"name": "r²SCAN", "program": "dft", "known_error": "On metals of V to Ni other than oxides and halides in our tests, it told rightly whether a magnet has a net moment or is an antiferromagnet in 82 of 96, made strong magnets' net moments 14% too large on average, and gave moments to 13 of 22 that have no magnetic order. Its competing phases and elements may have used any of our builds. Put on one zero, their energies agreed within 0.13 meV per atom in nine of ten, but about one magnetic run in fifty ended in another state."}, "notes": ["The moments are spins alone, and a site's is that within a sphere whose radius is about 0.4 of its atom's shortest bond.", "r²SCAN puts the magnetic metals Cr, Fe and Co too low in energy beside many of their compounds, so one that has been made can seem unstable, most of all where that element is among its competing phases.", "Plain r²SCAN's moments in the antiferromagnetic metals that we tested were about right where the measured ones are large, but 1 to 2 μB too high where those are about 2 μB or less. Plain r²SCAN also gives moments, small or large, to many metals that have no magnetic order."], "caution": "Some of these results are doubtful; see the notes after them.", "structure": {"cell": {"a": 7.038, "c": 3.574}, "sites": [["Ca", "2a", 0, 0, 0], ["Co", "8i", 0.1584, 0.5795, 0], ["P", "4f", 0.2759, 0.2759, 0]], "relaxed_in": "r²SCAN", "starting_structure": "a calculated one from the Alexandria database"}, "values": {"magnetic_order": "antiferromagnetic", "kind_of_order_is_decided_in_this_method": false, "net_moment_μB_per_formula_unit": 0.0, "site_moments_μB": {"Co": [1.22, -1.22]}, "list_of_orders": [{"order": "parallel spins", "energy_meV_per_magnetic_atom": 0}, {"order": "the ground state's order (spins opposed in none of the other Co–Co pairs at 2.51 Å, none of the bridged Co–Co pairs at 2.53 Å and all of the Co–Co pairs at 2.59 Å)", "energy_meV_per_magnetic_atom": 4.3}, {"order": "spins opposed in none of the other Co–Co pairs at 2.51 Å, none of the bridged Co–Co pairs at 2.53 Å and half of the Co–Co pairs at 2.59 Å", "energy_meV_per_magnetic_atom": 15.7}, {"order": "spins opposed in all of the other Co–Co pairs at 2.51 Å, half of the bridged Co–Co pairs at 2.53 Å and none of the Co–Co pairs at 2.59 Å", "energy_meV_per_magnetic_atom": 44}]}, "ground_state": {"method": "r²SCAN", "program": "dft", "energy_above_hull_meV_per_atom": 94}, "notes_on_the_results": {"notes": ["By their coarse meshes of k-points, the list's energies can be several meV off.", "The magnetic order is undecided, since the lowest states are too close to rank with confidence. One of them has a net moment of 4.9 μB per formula unit, and the values are for another. Spins are parallel out to 2.51 Å, and opposed in all of the Co–Co pairs at 2.61 Å and in none at 3.57 Å.", "This is the lowest state found from 39 collinear starts. The list's distances and energies, per Co, are from rougher runs with fewer k-points, on the structure relaxed from parallel spins. With the two compared states relaxed and with the full k-points, this state lies 0.3 meV per Co below parallel spins. The list leaves out further states, from +45 up."]}}